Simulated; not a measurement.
{"formula": "Gd2Si2O7", "space_group": "P-1", "property": "band gap and magnetic moments under pressure", "method": {"name": "r²SCAN, from cells of slightly less and more volume with the shape and atoms relaxed, at 0 K", "program": "dft", "known_error": "In our tests of r²SCAN on nine mostly stiff crystals without moments, the gap's dE/d ln V was on average 1.0 eV from the measured one and its dE/dP 7 meV per GPa, though a soft crystal's error per GPa can be many times that, and those tests say nothing of a magnet's slopes."}, "notes": ["The remaining notes are on the crystal's structure and ground state.", "The gap in r²SCAN is typically 20 to 30% too narrow, by our tests.", "r²SCAN can choose the wrong magnetic order, or give one to a crystal that really has none."], "caution": "The crystal's structure or ground state is in some doubt; see the notes after the results.", "structure": {"cell": {"a": 6.679, "b": 6.713, "c": 12.137, "alpha": 94.05, "beta": 90.74, "gamma": 91.53}, "sites": [["Gd", "2i", 0.0518, 0.3267, 0.1165], ["Gd", "2i", 0.118, 0.0873, 0.3598], ["Gd", "2i", 0.3317, 0.8254, 0.1068], ["Gd", "2i", 0.3659, 0.2313, 0.6312], ["Si", "2i", 0.1476, 0.6244, 0.3839], ["Si", "2i", 0.1528, 0.151, 0.8834], ["Si", "2i", 0.3754, 0.7308, 0.5955], ["Si", "2i", 0.4883, 0.67, 0.8248], ["O", "2i", 0.0007, 0.6667, 0.0819], ["O", "2i", 0.0025, 0.9904, 0.8149], ["O", "2i", 0.0328, 0.2322, 0.5721], ["O", "2i", 0.0773, 0.419, 0.3164], ["O", "2i", 0.2276, 0.91, 0.6215], ["O", "2i", 0.2329, 0.0869, 0.0016], ["O", "2i", 0.2894, 0.7759, 0.3157], ["O", "2i", 0.2888, 0.5757, 0.493], ["O", "2i", 0.3028, 0.7101, 0.9059], ["O", "2i", 0.3431, 0.2142, 0.8127], ["O", "2i", 0.3588, 0.4867, 0.1277], ["O", "2i", 0.3784, 0.1376, 0.2093], ["O", "2i", 0.3991, 0.5801, 0.6968], ["O", "2i", 0.4168, 0.173, 0.4453]], "relaxed_in": "r²SCAN", "starting_structure": "a measured one from the Crystallography Open Database"}, "values": {"gap_slope_with_pressure_meV_per_GPa": 28.9, "gap_slope_with_log_volume_eV": -3.89, "least_direct_gap_slope_with_log_volume_eV": -4.12, "log_moment_slope_with_log_volume": 0.01, "hydrostatic_bulk_modulus_GPa": 135}, "ground_state": {"method": "r²SCAN", "program": "dft", "energy_above_hull_meV_per_atom": 0, "band_gap_eV": 4.38, "magnetic_order": "ferrimagnetic", "kind_of_order_is_decided_in_this_method": false}, "notes_on_the_results": {"notes": ["With 2% less and more volume (steps of 0.02 in ln V), and the shape and atoms relaxed, in the same magnetic order, the pressure changes by +2.83 and −2.56 GPa, which is a bulk modulus of 135 GPa. Each 1% of volume changes a by 0.31%, b by 0.32% and c by 0.38%, and the angles too.", "The r²SCAN gap changes by +79 meV when squeezed and by −77 meV when stretched, so dE/d ln V is −3.89 eV and dE/dP is 28.9 meV per GPa.", "The least direct gap changes by +84 meV when squeezed and by −81 meV when stretched, so its dE/d ln V is −4.12 eV and its dE/dP is 30.6 meV per GPa.", "The integral of the spin density's size, which is 1.28 μB per atom, changes by −0.03% when squeezed and by +0.03% when stretched, so d ln m/d ln V is 0.01.", "The remaining notes are on the crystal's structure and ground state.", "The magnetic order is undecided, since the lowest states are too close to rank with confidence. Its opposed Gd moments are equal, as in an antiferromagnet, and it counts as ferrimagnetic only because no symmetry relates their sites."]}, "run_times": {"this_property": ["r²SCAN relaxation in a fixed cell, 11 runs (44 atoms, 90 k-points, spin-polarised): from 2.6 min (3 steps) to 5.5 min (7 steps) on 16 vCPUs (AMD EPYC), summing to 49 min.", "r²SCAN single point with band energies, 3 runs (44 atoms, 90 k-points, spin-polarised): from 90 s to 1.8 min (both of those: bands at 51 k-points) on 16 vCPUs, summing to 5.0 min.", "Together these used 14 vCPU-hours."]}}